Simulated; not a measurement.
{"formula": "KGeBrF2", "space_group": "P2_1/m", "property": "electric field gradients and quadrupole couplings", "method": {"name": "r²SCAN+rVV10", "program": "dft", "known_error": "In our tests on 74 crystals, 83 quadrupole couplings of various elements lay typically 10% from the measured ones, and within 25% four times in five, though small ones can be far off."}, "notes": ["The gradients are for atoms at rest. Vzz is the tensor's principal value of largest size. A coupling is the size of eQVzz/h, for the isotope's tabulated quadrupole moment Q (Stone, IAEA, INDC(NDS)-0833, 2021).", "The remaining notes are on the crystal's structure and ground state.", "The gap of a halide in r²SCAN+rVV10 is typically 25 to 35% too narrow, by our tests."], "structure": {"cell": {"a": 5.824, "b": 6.087, "c": 6.954, "beta": 109.64}, "sites": [["K", "2e", 0.1192, 0.25, 0.3334], ["Ge", "2e", 0.3498, 0.25, 0.8841], ["Br", "2e", 0.7651, 0.25, 0.8232], ["F", "4f", 0.2347, 0.0363, 0.6911]], "relaxed_in": "r²SCAN+rVV10", "starting_structure": "a calculated one, made by putting other elements into a structure from the Materials Project or the Crystallography Open Database and relaxing it with the learned potential PET-OMat"}, "values": {"sites": {"K": {"Vzz_1e21_V_per_m2": 1.02, "asymmetry": 0.57, "isotope": "39K", "quadrupole_coupling_size_MHz": 1.49, "highest_NQR_line_MHz": 0.783}, "Ge": {"Vzz_1e21_V_per_m2": -17.4, "asymmetry": 0.32, "isotope": "73Ge", "quadrupole_coupling_size_MHz": 82.3, "highest_NQR_line_MHz": 13.6}, "Br": {"Vzz_1e21_V_per_m2": 22.4, "asymmetry": 0.05, "Vzz_axis": "towards a neighbouring Ge", "isotope": "79Br", "quadrupole_coupling_size_MHz": 167, "highest_NQR_line_MHz": 83.5}, "F": {"Vzz_1e21_V_per_m2": 10.5, "asymmetry": 0.02}}}, "ground_state": {"method": "r²SCAN+rVV10", "program": "dft", "energy_above_hull_meV_per_atom": 69, "magnetic_order": "none"}, "notes_on_the_results": {"notes": ["By Löwdin's projections, Br's p orbital along the axis of Vzz holds 1.63 electrons, and the two across it 1.92 each on average. These counts move charge from anions to cations, so they compare only between sites with like neighbours, and to about 0.03 electron. In our tests such counts followed large changes of a gradient, but not always those of about 10%."]}, "run_times": {"this_property": ["r²SCAN+rVV10 single point with electric field gradients (10 atoms, 160 k-points): 22 s on 4 vCPUs (Intel Xeon).", "r²SCAN+rVV10 single point (10 atoms, 160 k-points): 27 s on 4 vCPUs (Intel Xeon).", "Together these used 3.3 vCPU-minutes."]}}